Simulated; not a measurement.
{"material": "P-62m Yb₃Si₅(10-10) on P6₃/mmc RhTe(10-11)", "family": "joints between two conductors", "design": {"substrate": "RhTe", "film": "Yb3Si5", "fit": 1}, "method": "One abrupt interface between two stoichiometric slabs in vacuum, at 0 K, with the film strained to the substrate. Indices are on the axes of each space group's standard setting. Each crystal was relaxed beforehand in r²SCAN+rVV10 in VASP. The learned potential PET-MAD ranked its faces and endings, and with D3 chose the arrangement, and but for magnetic metals and some other magnets set the film's thinning and inner displacements and each slab's far face, which DFT holds as they are. r²SCAN+rVV10 in our DFT code (PAW, 480 eV, dipole correction) relaxed up to 6 Å on each side of the interface, and the same atoms of each slab alone, for up to three pairs of endings. The values are those of the pair with the highest work of separation less the cost of its two cuts, which is the potential's less what the bare slabs gain in DFT.", "check_against_measurements": {"summary": "The works were compared with published values for 30 pairs. The 6 pairs of solid elements, whose values rest on estimated surface energies, were 0.27 J/m² off (root mean square), but the 24 of a metal on a carbide, nitride or boride, mostly measured as liquid drops and then raised by 28% (the median by which the solid metals' calculated surface energies exceed their liquids' measured surface tensions), were 1.3 J/m² too high on average, and their differences hardly beat predicting none (1.15 against 1.26 J/m²). The work functions of 41 faces, nearly all of elements, were 0.31 eV off, and 0.11 eV too low on average. Works between other compounds, and the distance, are unchecked. About a fifth of the library was added after this comparison: most of its magnets, ordered alloys and semimetals, every crystal of over 24 atoms, and those with Pr, Nd or a noble gas.", "properties": {"work of separation": {"bar": "missed, with an error in a change of 1.18 J/m², against a bar of 0.45 and 1.44 for predicting no change", "least_change_taken_as_resolved": "1.45 J/m²"}, "contact potential": {"bar": "missed, with an error in a change of 0.41 eV, against a bar of 0.30 and 0.82 for predicting no change", "least_change_taken_as_resolved": "0.45 eV"}}}, "warnings": ["Nothing tests how far the two crystals would react in time, or whether this interface could be grown. Other faces, endings or oxygen contents can give very different values."], "caution": "Some of these results are doubtful; see the notes after them.", "substrate": {"formula": "RhTe", "space_group": "P6_3/mmc", "lattice_lengths_A": [4.006, 4.006, 5.693], "face": "(10-11)", "cells_in_the_ending": 1, "outer_planes_before_relaxing": "Rh, RhTe at 1.4 Å, Te at 1.7 Å, Rh at 3.0 Å", "on_the_relaxed_bare_face": "each element's outermost atom lies at a depth of 0.0 Å for Te and 0.7 Å for Rh", "bare_work_function_eV": 4.71}, "film": {"formula": "Yb3Si5", "space_group": "P-62m", "lattice_lengths_A": [6.852, 6.852, 4.198], "face": "(10-10)", "cells_in_the_ending": 1, "outer_planes_before_relaxing": "YbSi, YbSi₂ at 2.0 Å", "on_the_relaxed_bare_face": "each element's outermost atom lies at a depth of 0.0 Å for Si and 0.1 Å for Yb", "note": "The lattice lengths are the unstrained crystal's, and the bare levels the strained film's.", "bare_work_function_eV": 3.44}, "fit": "2 cells of Yb₃Si₅(10-10) on 2 of RhTe(10-11), with [0001] along [1-210], in 53.4 Å² and 64 atoms; the film is strained by −2.7% and −4.6% in the plane and +2.1% along its normal", "values": {"work_of_separation_J_per_m2": 2.35, "shortest_distance_across_A": 2.28, "contact_potential_eV": -1.27}, "standard_errors": {"work_of_separation_J_per_m2": 0.01, "contact_potential_eV": 0.38, "shortest_distance_across_A": 0.05}, "definitions": {"work_of_separation_J_per_m2": "The energy to part the interface into two relaxed slabs, with the film still strained.", "shortest_distance_across_A": "The shortest distance between an atom of the substrate and one of the film.", "contact_potential_eV": "The film's work function less the substrate's, on the bare faces that join.", "standard_errors": "Rough allowances for tied endings, a field in a slab, charge in r²SCAN's bands or a semimetal's gap on the k-mesh. They aren't statistical, and leave out the method's own error."}, "search": ["the learned potential PET-MAD, with D3's dispersion, relaxed 64 placings of 4 pairs of endings, and has a work of separation of 2.78 J/m² for this one", "RhTe ends, before relaxing and in one cell of its face, in Rh, RhTe at 1.4 Å, Te at 1.7 Å, Rh at 3.0 Å", "Yb₃Si₅ ends, before relaxing and in one cell of its face, in YbSi, YbSi₂ at 2.0 Å", "the potential has no spin, and was given Ca in place of Yb"], "other_endings": ["in the same DFT with Yb₃Si₅ ending in YbSi₂, YbSi₂ at 2.1 Å, which ranks 0.01 J/m² behind: contact potential −0.52 eV and work of separation 2.36 J/m², with a bare work function of 4.19 eV for Yb₃Si₅ and Si–Rh nearest across (its joined cell's furthest atom, of Rh, moved 1.33 Å; less sure, for a rearranged joined cell, a rearranged bare slab and the start of a reaction or of mixing)", "in the same DFT with RhTe ending in RhTe, Te at 0.5 Å, Rh at 1.7 Å, RhTe at 3.1 Å, which ranks 1.06 J/m² behind: contact potential −1.36 eV and work of separation 1.87 J/m², with a bare work function of 4.80 eV for RhTe and Si–Rh nearest across (its joined cell's furthest atom, of Rh, moved 1.23 Å; less sure, for a rearranged joined cell)", "another pair of endings ties with the first, in this ranking or in the potential's alone, so its values could have come first"], "bonding": "shortest distance across 2.28 Å (Si–Rh, the film's atom first); contacts within 1.17 times their covalent radii and 0.7 Å of both atoms' shortest: Si–Rh 7.5 per nm² at 2.28–2.36 Å, Si–Te 1.9 per nm² at 2.61 Å, Yb–Rh 5.6 per nm² at 2.84–3.42 Å, Yb–Te 3.7 per nm² at 2.91–3.40 Å", "structure": {"cell_A": [[4.006, 0.0, 0.0], [0.0, 13.334, 0.0], [0.0, 0.0, 35.84]], "symbols": "Te Rh Te Rh Te Rh Te Rh Te Rh Te Rh Te Rh Te Rh Te Rh Te Rh Te Rh Te Rh Te Rh Te Rh Te Rh Te Rh Si Si Yb Yb Si Si Yb Si Si Si Yb Yb Si Si Yb Si Si Si Yb Yb Si Si Yb Si Si Si Yb Yb Si Si Yb Si", "substrate_atoms": 32, "positions_from_the_learned_potential_A": [[2.0, 2.16, 6.9], [0.0, 3.91, 7.42], [2.0, 5.61, 7.34], [4.0, 1.34, 8.61], [0.0, 3.66, 9.95], [2.0, 5.46, 10.05], [2.0, 0.66, 10.3], [2.0, 3.06, 11.6], [2.01, 5.42, 12.99], [2.01, 0.65, 13.04], [0.0, 2.51, 13.34], [0.0, 4.91, 14.85], [2.01, 0.41, 15.74], [0.01, 2.13, 15.99], [2.01, 3.9, 16.37], [0.0, 12.97, 17.55], [4.0, 8.83, 6.9], [2.0, 10.58, 7.42], [4.0, 12.28, 7.34], [2.0, 8.0, 8.61], [2.0, 10.33, 9.95], [4.0, 12.13, 10.05], [4.0, 7.33, 10.3], [4.01, 9.72, 11.6], [0.01, 12.21, 12.69], [0.01, 7.17, 12.92], [2.01, 8.88, 13.36], [2.01, 11.4, 14.27], [0.0, 7.24, 16.45], [2.01, 9.04, 16.04], [0.0, 10.83, 15.96], [2.0, 7.5, 18.39], [2.0, 1.93, 28.82], [2.0, 4.21, 28.88], [0.0, 6.4, 28.94], [0.0, 3.06, 26.74], [2.01, 0.83, 26.75], [2.0, 5.19, 26.77], [0.0, 6.26, 24.72], [2.01, 2.02, 24.72], [2.01, 5.2, 22.66], [2.0, 7.5, 22.64], [0.0, 3.02, 22.73], [0.0, 6.38, 20.56], [2.01, 4.08, 20.62], [2.01, 1.77, 20.72], [0.01, 2.66, 18.75], [2.0, 5.24, 18.62], [2.0, 8.6, 28.82], [2.0, 10.88, 28.88], [0.0, 13.06, 28.94], [0.0, 9.72, 26.74], [2.01, 7.49, 26.75], [2.0, 11.86, 26.77], [0.0, 12.92, 24.72], [2.01, 8.69, 24.72], [2.01, 11.79, 22.81], [2.0, 0.76, 22.8], [0.0, 9.69, 22.66], [0.0, 13.01, 20.83], [2.0, 10.93, 20.63], [2.0, 8.57, 20.49], [0.0, 9.81, 18.69], [2.0, 12.66, 18.69]], "relaxed_positions_A": [[2.0, 2.16, 6.9], [0.0, 3.91, 7.42], [2.0, 5.61, 7.34], [4.0, 1.34, 8.61], [0.0, 3.66, 9.95], [2.0, 5.46, 10.05], [2.0, 0.66, 10.3], [2.0, 3.06, 11.6], [2.0, 5.45, 12.92], [2.0, 0.67, 13.08], [0.0, 2.53, 13.31], [0.0, 4.92, 14.75], [2.0, 0.43, 15.81], [0.0, 2.14, 15.94], [2.0, 3.93, 16.36], [0.0, 13.09, 17.61], [4.0, 8.83, 6.9], [2.0, 10.58, 7.42], [4.0, 12.28, 7.34], [2.0, 8.0, 8.61], [2.0, 10.33, 9.95], [4.0, 12.13, 10.05], [4.0, 7.33, 10.3], [4.01, 9.72, 11.6], [0.0, 12.22, 12.7], [0.0, 7.17, 12.93], [2.0, 8.94, 13.36], [2.0, 11.46, 14.3], [0.0, 7.27, 16.43], [2.0, 9.09, 16.03], [0.0, 10.88, 16.02], [2.0, 7.49, 18.3], [2.0, 2.01, 28.61], [2.0, 4.29, 28.68], [0.0, 6.47, 28.73], [0.0, 3.14, 26.53], [2.01, 0.9, 26.55], [2.0, 5.27, 26.56], [0.0, 6.33, 24.51], [2.0, 2.1, 24.51], [2.01, 5.07, 22.68], [2.01, 7.41, 22.54], [0.0, 2.88, 22.48], [0.0, 6.28, 20.54], [2.01, 4.0, 20.57], [2.01, 1.63, 20.5], [0.0, 2.74, 18.71], [2.01, 5.23, 18.61], [2.0, 8.67, 28.61], [2.0, 10.96, 28.68], [0.0, 13.14, 28.73], [0.0, 9.8, 26.53], [2.01, 7.57, 26.55], [2.0, 11.94, 26.56], [0.0, 13.0, 24.51], [2.0, 8.77, 24.51], [2.01, 11.66, 22.85], [2.01, 0.68, 22.65], [0.0, 9.59, 22.46], [0.0, 12.91, 20.86], [2.01, 10.89, 20.59], [2.0, 8.51, 20.41], [0.0, 9.79, 18.71], [2.01, 12.86, 18.83]], "largest_force_eV_per_A": 0.043}, "notes_on_the_results": {"warnings": ["Alone, the slab of RhTe has rearranged, moving an atom of Rh by 2.4 Å. Its bare levels are that slab's, and the work is measured against it."]}, "run_times": ["structure search with the learned potential PET-MAD and D3 (64 atoms): 155 s on 16 vCPUs (AMD EPYC).", "r²SCAN+rVV10 relaxation of a slab in our DFT code, 5 runs (32 to 64 atoms): 139 to 701 s each on 16 vCPUs (AMD EPYC).", "r²SCAN+rVV10 single point of a slab in our DFT code, 5 runs (32 to 64 atoms): 95 to 1,310 s each on 16 vCPUs (AMD EPYC, Intel Xeon).", "r²SCAN+rVV10 relaxation of a slab in our DFT code, 2 runs (32 atoms): 89 to 117 s each on 16 vCPUs (AMD EPYC, Intel Xeon).", "r²SCAN+rVV10 single point of a slab in our DFT code, 2 runs (32 atoms): 64 to 66 s each on 16 vCPUs (Intel Xeon)."]}